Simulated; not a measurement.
{"formula": "Mn4P6ON12", "space_group": "I-43m", "property": "band gap", "method": {"name": "HSE06, without phonons or spin–orbit coupling", "program": "dft", "known_error": "We have no test on such salts of divalent manganese, and in our tests on ten ionic halides without moments, to which it gave 4 to 6 eV, HSE06 was 1.1 to 2.6 eV narrower than the measured band gap."}, "notes": ["Excitations within a partly filled d shell can absorb light far below this gap.", "The remaining notes are on the crystal's structure and ground state.", "r²SCAN can choose the wrong magnetic order, or give one to a crystal that really has none."], "caution": "The crystal's structure or ground state is in some doubt; see the notes after the results.", "structure": {"cell": {"a": 8.143}, "sites": [["Mn", "8c", 0.1473, 0.1473, 0.1473], ["P", "12d", 0.25, 0.5, 0], ["O", "2a", 0, 0, 0], ["N", "24g", 0.1398, 0.1398, 0.4082]], "relaxed_in": "r²SCAN", "starting_structure": "a guess, made by putting other elements into another crystal's structure, and relaxing or resizing it with learned potentials"}, "values": {"band_gap_eV": 4.3, "gap_type": "indirect", "valence_top_at": "N", "conduction_bottom_at": "Γ", "least_direct_gap_eV": 4.34, "least_direct_gap_at": "Γ"}, "ground_state": {"method": "r²SCAN", "program": "dft", "energy_above_hull_meV_per_atom": 0, "band_gap_eV": 3.04, "magnetic_order": "antiferromagnetic"}, "notes_on_the_results": {"notes": ["The remaining notes are on the crystal's structure and ground state.", "In its magnetic order, a distortion strains the crystal by up to 0.4% and shifts atoms by up to 0.02 Å, which is averaged out in the structure that is given."]}, "run_times": {"this_property": ["HSE06 single point with band energies (23 atoms, 3×3×3 k-mesh, bands at 4 k-points, spin-polarised): 48 s on 16 vCPUs (AMD EPYC)."]}}